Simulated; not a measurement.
{"formula": "InGa3Sn", "space_group": "P-1", "property": "orbital make-up of the electronic states", "method": {"name": "r²SCAN, with Löwdin's projections of the states", "program": "our DFT code", "known_error": "In our tests on 61 crystals, our DFT code and VASP agreed within 0.05 eV on a centre and 1 point on a share nine times in ten, but another choice of orbitals often changes a share by 10 to 60% of itself, and typically moves a centre by 0.1 eV, or by 0.3 for an early metal's d and 0.7 for a metal's p."}, "notes": ["Our DFT code projects the states on free atoms' orbitals, made orthogonal by Löwdin's method, and our own script averages over energy, so counts and shares are approximate.", "A shell's centre is the mean energy of the middle 80% of its filled states, over all its element's atoms, and its marks are the means around their 10% and 90% points. Its count includes its share of the bonds, so a formally empty shell has one too.", "Energies are from the Fermi level, and states are counted down to −17 eV. A shell may have gaps between its marks, so its centre is a mean and needn't be a level. Weight in a distant band can pull a mark far out, and the centre too.", "Densities of states are of both spins, and are converged to about 5%, except beside narrow peaks and in dips. Those at the Fermi level are averaged over about 0.1 eV, so beside a steep edge they take in its tail.", "The rest of the states lies in shells that aren't named, such as most elements' outer s, or in no orbital, as between the atoms.", "These states are calculated without spin–orbit coupling, which would split In 5p and Sn 5p.", "The remaining notes are on the crystal's structure and ground state.", "r²SCAN puts grey tin, the reference for Sn, about 0.1 eV per atom too far below white tin, the metal (against the real difference in Mehl et al., arXiv:2010.07168). So a metal's formation energy can be about 0.1 eV too high for each Sn atom, as our fit to measured intermetallics also finds, with a wide scatter. That changes its energy above the hull only where elemental Sn is a competing phase."], "caution": "The crystal's structure or ground state is in some doubt; see the notes after the results.", "values": {"filled_shells": {"In 5s": {"electrons_per_atom": 1.3, "centre_eV": -4.63, "lower_mark_eV": -8.4, "upper_mark_eV": -1.2}, "In 5p": {"electrons_per_atom": 1.6, "centre_eV": -3.64, "lower_mark_eV": -8.9, "upper_mark_eV": -0.5}, "Ga 4s": {"electrons_per_atom": 1.2, "centre_eV": -5.71, "lower_mark_eV": -10.0, "upper_mark_eV": -1.5}, "Ga 4p": {"electrons_per_atom": 1.9, "centre_eV": -3.97, "lower_mark_eV": -9.0, "upper_mark_eV": -0.6}, "Sn 5s": {"electrons_per_atom": 1.5, "centre_eV": -6.69, "lower_mark_eV": -9.9, "upper_mark_eV": -2.1}, "Sn 5p": {"electrons_per_atom": 2.3, "centre_eV": -3.05, "lower_mark_eV": -7.6, "upper_mark_eV": -0.5}}, "states_at_the_fermi_level_per_eV_per_atom": 0.41, "mean_states_per_eV_per_atom_in_ranges_from_the_fermi_level": {"−1.5 to 0 eV": 0.43, "−0.3 to 0 eV": 0.42, "0 to 0.3 eV": 0.4, "0 to 1.5 eV": 0.41}, "shares_at_the_fermi_level_percent": {"Ga 4p": 42, "Sn 5p": 19, "In 5p": 16, "Ga 4s": 12, "In 5s": 5, "Sn 5s": 4, "the rest": 2}, "states_at_the_fermi_level_per_eV_per_atom_of_its_element": {"In 5s": 0.097, "In 5p": 0.32, "Ga 4s": 0.084, "Ga 4p": 0.29, "Sn 5s": 0.072, "Sn 5p": 0.4}}, "structure": {"cell": {"a": 4.755, "b": 6.628, "c": 8.712, "alpha": 117.53, "beta": 107.19, "gamma": 97.04}, "sites": [["In", "2i", 0.082, 0.275, 0.1349], ["Ga", "2i", 0.1809, 0.7897, 0.3424], ["Ga", "2i", 0.2601, 0.2597, 0.5114], ["Ga", "2i", 0.313, 0.7235, 0.6474], ["Sn", "2i", 0.4349, 0.2326, 0.8698]], "relaxed_in": "r²SCAN", "starting_structure": "a calculated one from the Alexandria database"}, "ground_state": {"method": "r²SCAN", "program": "our DFT code", "energy_above_hull_meV_per_atom": 104, "magnetic_order": "none"}, "notes_on_the_results": {"notes": ["Within 1.5 eV of the Fermi level the density of states, per eV and atom and averaged over about 0.1 eV, is highest (0.44) at −0.70 eV. Within 1.5 eV of the Fermi level it is lowest (0.39) at +0.50 eV.", "The remaining notes are on the crystal's structure and ground state.", "The crystal's relaxation moved far from the starting structure."]}, "run_times": {"this_property": ["Our DFT code, r²SCAN single point with density of states (10 atoms, 240 k-points, 1,540-point k-mesh for the density of states): 81 s on 16 vCPUs (AMD EPYC)."]}}